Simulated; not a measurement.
{"formula": "Ti3O3N2", "space_group": "Cm", "property": "orbital make-up of the electronic states", "method": {"name": "r²SCAN, with Löwdin's projections of the states", "program": "our DFT code", "known_error": "In our tests on 61 crystals, our DFT code and VASP agreed within 0.05 eV on a centre and 1 point on a share nine times in ten, but another choice of orbitals often changes a share by 10 to 60% of itself, and typically moves a centre by 0.1 eV, or by 0.3 for an early metal's d and 0.7 for a metal's p."}, "notes": ["Our DFT code projects the states on free atoms' orbitals, made orthogonal by Löwdin's method, and our own script averages over energy, so counts and shares are approximate.", "A shell's centre is the mean energy of the middle 80% of its filled states, over all its element's atoms, and its marks are the means around their 10% and 90% points. Its count includes its share of the bonds, so a formally empty shell has one too.", "What a shell has below the lowest energy that is counted, as in the 2s bands of N, O and F, is left out, so its count can be short.", "Energies are from the valence-band top, and states are counted down to −12 eV. A shell may have gaps between its marks, so its centre is a mean and needn't be a level. Weight in a distant band can pull a mark far out, and the centre too.", "The shares of the highest filled and the lowest empty state are means over any states that are degenerate with them. Those within 0.3 eV can differ, since a flatter band nearby can outweigh that state.", "The rest of the states lies in shells that aren't named, such as most elements' outer s, or in no orbital, as between the atoms. Most metals' empty p shells aren't projected on, so their neighbours' counts and shares take in part of that weight.", "The remaining notes are on the crystal's structure and ground state.", "The gap in r²SCAN is typically 20 to 30% too narrow, by our tests."], "structure": {"cell": {"a": 9.694, "b": 3.821, "c": 9.836, "beta": 90.53}, "sites": [["Ti", "2a", 0, 0, 0], ["Ti", "2a", 0.0014, 0, 0.3748], ["Ti", "2a", 0.0543, 0, 0.6832], ["Ti", "2a", 0.6549, 0, 0.1916], ["Ti", "2a", 0.7138, 0, 0.4907], ["Ti", "2a", 0.7195, 0, 0.8739], ["O", "2a", 0.5389, 0, 0.0047], ["O", "2a", 0.6077, 0, 0.6855], ["O", "2a", 0.807, 0, 0.0492], ["O", "2a", 0.8089, 0, 0.3159], ["O", "2a", 0.8961, 0, 0.8117], ["O", "2a", 0.9017, 0, 0.5518], ["N", "2a", 0.0918, 0, 0.1791], ["N", "2a", 0.1591, 0, 0.8622], ["N", "2a", 0.1647, 0, 0.5137], ["N", "2a", 0.5487, 0, 0.3611]], "relaxed_in": "r²SCAN", "starting_structure": "a calculated one from the Alexandria database"}, "values": {"filled_shells": {"Ti 3d": {"electrons_per_atom": 2.0, "centre_eV": -3.35, "lower_mark_eV": -5.0, "upper_mark_eV": -1.2}, "O 2p": {"electrons_per_atom": 4.9, "centre_eV": -3.46, "lower_mark_eV": -5.1, "upper_mark_eV": -1.3}, "N 2p": {"electrons_per_atom": 4.1, "centre_eV": -2.09, "lower_mark_eV": -4.4, "upper_mark_eV": -0.4}}, "shares_within_0.3_eV_of_the_valence_band_top_percent": {"N 2p": 69, "O 2p": 16, "Ti 3d": 12, "the rest": 3}, "shares_within_0.3_eV_of_the_conduction_band_bottom_percent": {"Ti 3d": 94, "N 2p": 3, "O 2p": 3, "the rest": 1}, "shares_of_the_highest_filled_state_percent": {"N 2p": 66, "O 2p": 22, "Ti 3d": 9, "the rest": 3}, "shares_of_the_lowest_empty_state_percent": {"Ti 3d": 99}}, "ground_state": {"method": "r²SCAN", "program": "our DFT code", "energy_above_hull_meV_per_atom": 10, "magnetic_order": "none"}, "run_times": {"this_property": ["Our DFT code, r²SCAN single point with density of states (16 atoms, 147 k-points, 1,536-point k-mesh for the density of states): 57 s on 16 vCPUs (AMD EPYC)."]}}